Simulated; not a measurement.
{"series": "Sc(Me-amd)* → Sc(CH3NC(CH3)NCH2)* + H* (Me-amd is N,N'-dimethylacetamidinate, C4H9N2), on the clean faces of conductors", "what_changes": "the face", "about": "These values are gathered from the members' own records, and the series may have further members that aren't given here. A pair of members is compared in the methods that have both. The methods disagree on it if two put it in opposite orders, each by more than any stated margin, and it's otherwise too close to tell if one is within that margin. Signs are counted likewise. A percentage is null where the mean size is within the margin. Agreement between methods doesn't show that they're right.", "quantities": [{"quantity": "the reaction's energy, in eV", "methods_and_checks": ["Plane-wave PAW DFT. rev-vdW-DF2 made the structures and vibrations, from starts that learned potentials proposed, and r²SCAN+rVV10, optB88-vdW and RPBE are single points on those structures. optB88-vdW is close kin to rev-vdW-DF2, so their agreement shows little, and RPBE has no dispersion, so it binds large fragments too weakly. A star marks what is adsorbed. Each fragment is alone in its cell on a clean face, where a film that grows is crowded and rough. Energies are electronic, with no zero-point energy unless they say so. Against 9 binding energies of H, O and small molecules on Ru, Rh and Ir, derived from measurements, the mean absolute error was 0.33 eV (29% of the mean size) in rev-vdW-DF2, 0.49 (43%) in r²SCAN+rVV10, 0.33 (29%) in optB88-vdW and 0.29 (25%) in RPBE. In rev-vdW-DF2, all of them were too strong. RPBE's error is mostly that of NH₃ and two alkanes, which it binds too weakly or not at all. In rev-vdW-DF2, 7 differences between them of over 0.2 eV (0.61 on average) were 25% off, and 100% had the right sign. So rev-vdW-DF2 missed our pass mark (0.2 eV and 25%, with differences under 50% off and 85% right in sign). Trends between faces are barely tested. No measured case had a halogen, a precursor or a large ligand, or was on Mo or a compound. In all 26 whole reactions that were checked against tabulated enthalpies (of metal halides, carbonyls and RuO₄), all four methods put the way from the gaseous precursor to the film too far uphill, by a mean 1.6 to 1.9 eV a molecule (47% to 57% of the mean size). Their spread doesn't show this error, and how it's shared among the steps is unknown."], "members": [{"member": "Al₃Sc(111)", "rev-vdW-DF2": 0.07, "r²SCAN+rVV10": 0.07, "optB88-vdW": 0.08, "RPBE": 0.46}, {"member": "ScSi(010)", "rev-vdW-DF2": 0.11, "r²SCAN+rVV10": 0.11, "optB88-vdW": 0.07, "RPBE": 0.16}], "agreement": {"margin": 0.05, "all methods but RPBE": {"on_each_member's_sign": {"agree": 2, "disagree": 0}, "on_each_pair's_order": {"agree": 0, "disagree": 0, "too_close_to_tell": 1}}, "all methods": {"on_each_member's_sign": {"agree": 2, "disagree": 0}, "on_each_pair's_order": {"agree": 0, "disagree": 0, "too_close_to_tell": 1}}, "r²SCAN+rVV10 against rev-vdW-DF2": {"on_each_member's_sign": {"agree": 2, "disagree": 0}, "on_each_pair's_order": {"agree": 0, "disagree": 0, "too_close_to_tell": 1}, "mean_difference": 0.0, "mean_absolute_difference_as_percent_of_the_mean_size": 0.0, "mean_absolute_difference_in_changes_between_members_as_percent_of_their_mean_size": null}, "optB88-vdW against rev-vdW-DF2": {"on_each_member's_sign": {"agree": 2, "disagree": 0}, "on_each_pair's_order": {"agree": 0, "disagree": 0, "too_close_to_tell": 1}, "mean_difference": -0.015, "mean_absolute_difference_as_percent_of_the_mean_size": 27.8, "mean_absolute_difference_in_changes_between_members_as_percent_of_their_mean_size": null}, "RPBE against rev-vdW-DF2": {"on_each_member's_sign": {"agree": 2, "disagree": 0}, "on_each_pair's_order": {"agree": 0, "disagree": 0, "too_close_to_tell": 1}, "mean_difference": 0.22, "mean_absolute_difference_as_percent_of_the_mean_size": 244.4, "mean_absolute_difference_in_changes_between_members_as_percent_of_their_mean_size": null}}}, {"quantity": "the barrier, as the rise from the reactants to the highest of them, the top and the products, in eV", "methods_and_checks": ["Plane-wave PAW DFT. rev-vdW-DF2 made the structures and vibrations, from starts that learned potentials proposed, and r²SCAN+rVV10, optB88-vdW and RPBE are single points on those structures. optB88-vdW is close kin to rev-vdW-DF2, so their agreement shows little, and RPBE has no dispersion, so it binds large fragments too weakly. A star marks what is adsorbed. Each fragment is alone in its cell on a clean face, where a film that grows is crowded and rough. Energies are electronic, with no zero-point energy unless they say so. Against 15 barriers of small molecules on Ru, Rh, Ir and NiAl, derived from measurements (three are those of functionals that match molecular beams, one of them RPBE), the mean absolute error was 0.41 eV (46% of the mean size) in rev-vdW-DF2, 0.50 (55%) in r²SCAN+rVV10, 0.35 (39%) in optB88-vdW and 0.16 (18%) in RPBE. On average rev-vdW-DF2 put the 7 from the gas 0.56 eV (77%) too low, the 5 splittings on the surface 0.29 eV (31%) too low and the 3 recombinations 0.28 eV (22%) too high. In rev-vdW-DF2, 29 differences between them of over 0.2 eV (0.87 on average) were 58% off, and 86% had the right sign. So rev-vdW-DF2 missed our pass mark (0.2 eV and 25%, with differences under 50% off and 85% right in sign). RPBE met it. Trends between faces are barely tested. No measured case had a halogen, a precursor or a large ligand, or was on Mo or a silicide. In all 26 whole reactions that were checked against tabulated enthalpies (of metal halides, carbonyls and RuO₄), all four methods put the way from the gaseous precursor to the film too far uphill, by a mean 1.6 to 1.9 eV a molecule (47% to 57% of the mean size). Their spread doesn't show this error, and how it's shared among the steps is unknown."], "members": [{"member": "Al₃Sc(111)", "rev-vdW-DF2": 0.98, "r²SCAN+rVV10": 1.09, "optB88-vdW": 1.01, "RPBE": 1.22}, {"member": "ScSi(010)", "rev-vdW-DF2": 1.01, "r²SCAN+rVV10": 1.07, "optB88-vdW": 1.01, "RPBE": 1.1}], "agreement": {"margin": 0.05, "all methods but RPBE": {"on_each_member's_sign": {"agree": 2, "disagree": 0}, "on_each_pair's_order": {"agree": 0, "disagree": 0, "too_close_to_tell": 1}}, "all methods": {"on_each_member's_sign": {"agree": 2, "disagree": 0}, "on_each_pair's_order": {"agree": 0, "disagree": 0, "too_close_to_tell": 1}}, "r²SCAN+rVV10 against rev-vdW-DF2": {"on_each_member's_sign": {"agree": 2, "disagree": 0}, "on_each_pair's_order": {"agree": 0, "disagree": 0, "too_close_to_tell": 1}, "mean_difference": 0.085, "mean_absolute_difference_as_percent_of_the_mean_size": 8.5, "mean_absolute_difference_in_changes_between_members_as_percent_of_their_mean_size": null}, "optB88-vdW against rev-vdW-DF2": {"on_each_member's_sign": {"agree": 2, "disagree": 0}, "on_each_pair's_order": {"agree": 0, "disagree": 0, "too_close_to_tell": 1}, "mean_difference": 0.015, "mean_absolute_difference_as_percent_of_the_mean_size": 1.5, "mean_absolute_difference_in_changes_between_members_as_percent_of_their_mean_size": null}, "RPBE against rev-vdW-DF2": {"on_each_member's_sign": {"agree": 2, "disagree": 0}, "on_each_pair's_order": {"agree": 0, "disagree": 0, "too_close_to_tell": 1}, "mean_difference": 0.165, "mean_absolute_difference_as_percent_of_the_mean_size": 16.6, "mean_absolute_difference_in_changes_between_members_as_percent_of_their_mean_size": null}}}]}